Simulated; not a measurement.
{"formula": "Nb4Mo3Re", "space_group": "Pmmm", "property": "relaxed structure and formation energy", "method": {"name": "r²SCAN", "program": "dft", "known_error": "On alloys and other crystals with few anions or none in our tests, it missed measured formation enthalpies by 0.05 eV per atom and volumes by 1.5% on average. Its competing phases and elements may have used any of our builds. Put on one zero, their energies agreed within 0.13 meV per atom in nine of ten, but about one magnetic run in fifty ended in another state."}, "notes": ["A learned potential took the relaxation's first steps, and DFT finished it. No distortion of lower symmetry was looked for, except any that an order of spins or orbitals brings, so the crystal may be unstable against one.", "The values with spin–orbit coupling rest on a further run, with no atom moved. All the others leave it out.", "The hull is built from a list of measured and predicted phases of these elements, in the same method. Most of those were relaxed by a learned potential and then loosely by DFT, which in a few left the potential's cell as it was.", "In our tests the cohesive energies of 22 transition metals missed by 0.4 eV per atom on average, and a compound carries its elements' errors in proportion.", "The states at the Fermi level are averaged over about 0.1 eV.", "A label such as Nb1 counts that element's sites, in the structure's order.", "The formation energy is relative to bcc Nb, bcc Mo and hcp Re.", "Our list of phases has no other structure of this formula, so none was compared."], "values": {"formation_energy_eV_per_atom": -0.2, "energy_above_hull_meV_per_atom": 4, "cohesive_energy_eV_per_atom": 6.47, "band_gap_eV": 0.0, "states_at_fermi_level_per_eV_per_atom": 0.53, "unenhanced_sommerfeld_coefficient_mJ_per_K2_per_mol_of_atoms": 1.24, "density_g_per_cm3": 10.6, "volume_Å3_per_atom": 16.57, "magnetic_order": "none", "formation_energy_with_spin_orbit_eV_per_atom": -0.195, "band_gap_with_spin_orbit_eV": 0.0, "states_at_fermi_level_with_spin_orbit_per_eV_per_atom": 0.53, "dimensions_of_bonding": 3, "is_polar": false, "nearest_neighbours_Å": {"Nb–Mo": 2.77, "Nb–Re": 2.77}, "neighbours": {"Nb1": "8 Mo (4 at 2.78 and 4 at 2.79 Å) and 6 Nb (2 at 3.21 and 4 at 3.23 Å)", "Nb2": "4 Mo at 2.77 Å, 4 Re at 2.78 Å and 6 Nb (4 at 3.20 and 2 at 3.21 Å)", "Nb3": "2 Re at 2.77 Å, 6 Mo (4 at 2.78 and 2 at 2.80 Å) and 6 Nb (2 at 3.20, 2 at 3.21 and 2 at 3.23 Å)", "Mo1": "8 Nb (4 at 2.78 and 4 at 2.80 Å) and 6 Mo (2 at 3.21 and 4 at 3.22 Å)", "Mo2": "8 Nb (2 at 2.77, 4 at 2.78 and 2 at 2.79 Å), 2 Re at 3.20 Å and 4 Mo (2 at 3.21 and 2 at 3.22 Å)", "Re": "8 Nb (4 at 2.77 and 4 at 2.78 Å), 4 Mo at 3.20 Å and 2 Re at 3.21 Å"}, "lowest_mixture_of_other_formulas": [{"formula": "Nb4Mo5", "space_group": "P-3m1", "share_of_atoms": 0.45, "formation_energy_eV_per_atom": -0.133, "structure_is_by_analogy": true}, {"formula": "Nb2MoRe", "space_group": "Fm-3m", "share_of_atoms": 0.3, "formation_energy_eV_per_atom": -0.273, "structure_is_by_analogy": true}, {"formula": "Nb3MoRe", "space_group": "Cmcm", "share_of_atoms": 0.25, "formation_energy_eV_per_atom": -0.25, "structure_is_from": "Alexandria"}], "energy_above_that_mixture_meV_per_atom": 4}, "structure": {"cell": {"a": 3.208, "b": 4.544, "c": 9.093}, "sites": [["Nb", "1a", 0, 0, 0], ["Nb", "1c", 0, 0, 0.5], ["Nb", "2r", 0, 0.5, 0.2523], ["Mo", "1f", 0.5, 0.5, 0], ["Mo", "2s", 0.5, 0, 0.2515], ["Re", "1h", 0.5, 0.5, 0.5]], "relaxed_in": "r²SCAN", "before_relaxation": {"source": "a calculated one from the Alexandria database", "space_group": "Pmmm", "cell": {"a": 3.222, "b": 4.561, "c": 9.136}, "sites": [["Nb", "1a", 0, 0, 0], ["Nb", "1c", 0, 0, 0.5], ["Nb", "2r", 0, 0.5, 0.2519], ["Mo", "1f", 0.5, 0.5, 0], ["Mo", "2s", 0.5, 0, 0.2512], ["Re", "1h", 0.5, 0.5, 0.5]]}}, "notes_on_the_results": {"notes": ["The relaxed crystal is itself among the listed phases, one from Alexandria.", "No lower state came from starting with parallel or opposed spins. The first, coarse run had moments, which died in the relaxation."]}, "run_times": {"relaxation_and_ground_state": ["The learned potential PET-MAD, first guess at the structure, which DFT may not use (8 atoms): 10 s on 4 vCPUs (AMD EPYC).", "r²SCAN single point, 10 runs (8 atoms): from 4 s (240 k-points, light settings) to 17 s (240 k-points, spin-polarised, light settings) on 4 vCPUs (AMD EPYC), summing to 87 s.", "r²SCAN single point, 4 runs (16 atoms, spin-polarised, light settings): from 6 s (120 k-points) to 10 s (112 k-points) on 16 vCPUs (AMD EPYC), summing to 30 s.", "r²SCAN relaxation, 3 runs (8 atoms): from 8 s (640 k-points, 4 steps) to 22 s (288 k-points, spin-polarised, 5 steps) on 16 vCPUs, summing to 42 s.", "r²SCAN single point with band energies (8 atoms, 324 k-points, bands at 294 k-points): 5 s on 16 vCPUs (AMD EPYC).", "r²SCAN single point with density of states (8 atoms, 180 k-points, 1,440-point k-mesh for the density of states): 6 s on 16 vCPUs (AMD EPYC).", "r²SCAN+SOC single point with density of states (8 atoms, 180 k-points, 1,440-point k-mesh for the density of states): 14 s on 16 vCPUs (AMD EPYC).", "Together these used 32 vCPU-minutes."]}}